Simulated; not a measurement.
{"material": "amorphous W₅₁Y₂₀Zr₁₇Al₁₂", "nominal_atomic_percent": {"Al": 12.0, "W": 51.0, "Y": 20.0, "Zr": 17.0}, "how_its_cells_were_made": "The learned potential PET-MAD-S 1.6 cooled 6 melts of about 100 atoms (starting temperature 3000 to 3300 K) at 33 to 36 K/ps, with its pressure corrected to DFT's, to 45% of their starting temperature, and then to 300 K in a few ps. VASP, in r²SCAN at one k-point, without spin, then relaxed each glass's atoms and volume at 0 K. So fast a quench leaves more disorder than a real glass has, and the composition may really crystallise or unmix.", "cell": "Number 1 of 6. One cell's values scatter about the glass's.", "atoms_in_the_cell": {"Al": 12, "W": 51, "Y": 20, "Zr": 17}, "structure": {"method": "A learned potential's quench, relaxed in r²SCAN by VASP.", "cubic_cell_side_angstrom": 12.672, "positions_angstrom": {"Al": [[4.39, 5.97, 4.46], [2.18, 12.34, 0.22], [2.17, 0.84, 9.1], [6.26, 4.15, 4.89], [6.15, 0.65, 10.89], [6.21, 4.85, 12.46], [2.18, 0.13, 6.2], [10.72, 8.14, 12.59], [10.04, 5.32, 3.25], [8.7, 9.62, 11.39], [1.44, 10.4, 10.53], [10.11, 1.37, 0.3]], "W": [[9.37, 0.63, 2.96], [6.75, 11.77, 5.36], [10.26, 10.88, 3.05], [7.57, 0.64, 0.65], [2.87, 10.95, 8.36], [6.73, 10.97, 12.5], [10.78, 9.8, 5.5], [2.17, 5.87, 8.78], [4.82, 12.38, 0.86], [6.59, 6.63, 6.07], [3.42, 8.74, 9.65], [0.01, 4.9, 3.32], [12.67, 10.26, 3.66], [3.29, 3.4, 9.07], [12.33, 5.65, 8.0], [10.43, 2.61, 9.84], [1.2, 8.29, 8.38], [7.4, 11.57, 2.66], [7.86, 2.2, 9.08], [11.95, 0.31, 2.19], [10.05, 1.05, 7.66], [8.41, 9.1, 1.48], [8.13, 4.96, 10.2], [12.45, 7.86, 5.51], [9.49, 7.47, 5.37], [8.17, 9.42, 4.05], [7.07, 9.27, 6.42], [8.85, 7.51, 9.95], [4.59, 4.99, 7.34], [6.66, 7.2, 8.49], [9.21, 6.44, 7.73], [11.39, 5.47, 5.59], [8.68, 4.86, 5.49], [5.55, 2.37, 0.34], [1.62, 12.28, 3.11], [4.97, 4.09, 2.37], [3.18, 10.46, 2.15], [2.5, 4.49, 2.78], [5.81, 9.64, 1.87], [7.65, 12.52, 7.75], [7.06, 4.38, 7.8], [11.34, 8.02, 7.86], [11.19, 3.1, 2.01], [8.0, 2.78, 11.68], [5.55, 3.34, 10.24], [9.22, 12.02, 5.43], [4.78, 10.95, 6.68], [3.83, 11.91, 10.68], [10.68, 3.74, 12.12], [9.83, 3.83, 7.63], [3.45, 1.64, 11.4]], "Y": [[0.27, 10.05, 0.77], [1.63, 7.65, 2.97], [0.65, 3.59, 10.33], [2.09, 9.88, 5.56], [3.73, 2.77, 5.22], [9.08, 12.5, 10.47], [4.29, 6.93, 1.42], [8.17, 3.34, 2.13], [3.18, 4.42, 12.32], [9.23, 10.05, 8.16], [4.98, 1.16, 8.0], [6.44, 7.86, 11.81], [6.07, 10.3, 9.39], [7.19, 6.65, 3.08], [12.43, 11.34, 7.9], [0.21, 2.58, 7.26], [12.39, 0.3, 11.05], [1.28, 7.39, 11.31], [1.83, 5.6, 5.84], [8.98, 5.92, 0.33]], "Zr": [[7.85, 2.03, 5.99], [4.65, 6.07, 10.02], [3.32, 1.79, 2.02], [3.71, 9.69, 12.32], [10.99, 5.88, 10.36], [10.9, 7.96, 2.91], [0.76, 2.54, 0.81], [6.11, 1.55, 3.18], [9.88, 11.32, 0.48], [10.55, 2.75, 4.73], [4.32, 12.03, 4.0], [11.88, 12.64, 5.1], [11.41, 9.57, 10.34], [5.11, 8.99, 4.46], [0.88, 2.24, 3.95], [4.14, 7.95, 7.15], [12.36, 5.69, 0.77]]}}, "density": {"method": "The volume that VASP's r²SCAN gave after the learned potential's quench.", "known_error": "Against 31 measured amorphous metals it was 3% high on average, and its root-mean-square error in a change was 9%.", "g_per_cm3": 10.6}, "resistivity": {"method": "Calculated by the Kubo–Greenwood formula, in r²SCAN without spin, by our plane-wave PAW DFT code, at 500 eV on a shifted 3×3×3 mesh. The formula's delta function is broadened to a half-width of 0.1 eV at 1/e of its height. The conductivity is averaged over the axes. The structure is VASP's relaxed one, with no thermal motion, so the temperature enters only by the Fermi function. Spin–orbit coupling, localisation beyond the cell, and a real sample's impurities, voids and surfaces are left out.", "known_error": "It narrowly missed our bar on 93 measured amorphous metals with under 40% of Mn, Fe and Co. It was about 10% low on average, and the root-mean-square error of the logarithm was 26% (32% among films), against 53% for one constant. By a split made afterwards, the 71 that are based on transition metals give 21% against 28%, with 83% of clearly different pairs in the right order, where our bar is 85%. All ten that measure over 300 µΩ cm came out at 0.4 to 0.7 of that. Only one of the 93 held nitrogen, and none was a boride or phosphide of an early transition metal.", "cautions": ["Some of these results are doubtful; see the notes after them."], "at_300_k_microohm_cm": 179.0, "at_other_broadenings_microohm_cm": {"0.05 eV": 189.0, "0.2 eV": 171.0, "0.4 eV": 162.0}, "notes_on_the_results": {"cautions": ["In this cell, the program found no broadening at which the conductivity is level at 300 K.", "Among the checked alloys that were calculated at 100 to 200 µΩ cm, one constant did as well as this method (22%), so a small difference from another such alloy may not be real."]}}, "density_of_states": {"method": "Our sums over the same levels, in r²SCAN without spin, by our plane-wave PAW DFT code, each broadened by exp(−x²/s²) with s = 0.15 eV, and counting both spins.", "known_error": "It wasn't checked against measurements. A measured Sommerfeld coefficient is larger than the bare one, by the electrons' coupling to vibrations and spins.", "at_the_fermi_level_per_ev_and_atom": 0.81}, "run_times": ["r²SCAN ground state and Kubo–Greenwood sums in our DFT code (100 atoms): 341 s on 16 vCPUs (AMD EPYC)."]}